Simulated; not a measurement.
{"formula": "La4Cu6MnS10", "space_group": "P-1", "property": "magnetic ordering temperature, exchange couplings and magnons", "method": {"name": "r²SCAN fit to collinear orders' energies, with a classical Monte Carlo", "program": "The DFT code and UppASD 6.0.2", "known_error": "On insulators in our tests, it came within a quarter of the measured ordering temperature for 8 of 17, and was mostly too high."}, "notes": ["The couplings are from the energies of collinear orders, with the relaxed crystal held. 12 runs were made, in cells of up to 42 atoms. The k-meshes have 16 to 18 points.", "The magnons are from linear spin-wave theory without anisotropy.", "The Curie–Weiss temperature is much rougher than an ordering temperature, and can have the wrong sign where couplings compete.", "A coupling's neighbours are the number of such pairs that an atom of its first site has, on average.", "With the same couplings, quantum spins S would have mean-field and Curie–Weiss temperatures (S + 1)/S times as large as these classical ones.", "For Cr, Mn, Fe and Ni, r²SCAN's couplings are about 1.2 to 2.2 times too strong (judging by Alaei et al., arXiv:2504.15764). Classical spins order too low, which partly hides that in the temperature.", "The remaining notes are on the crystal's structure and ground state.", "r²SCAN can choose the wrong magnetic order, or give one to a crystal that really has none."], "caution": "Some of these results are doubtful; see the notes after them.", "structure": {"cell": {"a": 6.604, "b": 7.301, "c": 8.822, "alpha": 83.56, "beta": 74.3, "gamma": 89.86}, "sites": [["La", "2i", 0.2234, 0.426, 0.6722], ["La", "2i", 0.4421, 0.0899, 0.2523], ["Cu", "2i", 0.057, 0.8391, 0.5492], ["Cu", "2i", 0.1671, 0.4041, 0.0734], ["Cu", "2i", 0.2764, 0.7039, 0.1543], ["Mn", "1a", 0, 0, 0], ["S", "2i", 0.0293, 0.9142, 0.283], ["S", "2i", 0.1802, 0.4069, 0.3315], ["S", "2i", 0.1804, 0.6924, 0.9187], ["S", "2i", 0.372, 0.2056, 0.9258], ["S", "2i", 0.41, 0.7707, 0.4997]], "relaxed_in": "r²SCAN", "starting_structure": "a measured one from the Crystallography Open Database"}, "values": {"neel_temperature_K": 10, "mean_field_temperature_K": 14, "curie_weiss_temperature_K": -14, "model_keeps_the_order": true, "magnon_bandwidth_meV": 1.5, "fastest_magnon_speed_km_per_s": 1.2, "slowest_magnon_speed_km_per_s": 0.61, "mean_spins_with_what_they_induce_μB": {"Mn": 5.0}, "chief_couplings": [{"pair": "Mn–Mn", "distance_Å": 6.6, "neighbours": 2, "spins": "opposed", "J_meV": -0.34}, {"pair": "Mn–Mn", "distance_Å": 7.3, "neighbours": 2, "spins": "opposed", "J_meV": -0.88}, {"pair": "Mn–Mn", "distance_Å": 8.82, "neighbours": 2, "spins": "opposed", "J_meV": -0.65}]}, "ground_state": {"method": "r²SCAN", "program": "dft", "energy_above_hull_meV_per_atom": 6, "magnetic_order": "antiferromagnetic"}, "notes_on_the_results": {"notes": ["They are fitted to E = −Σ J e·e over pairs of unit vectors, so a positive J favours parallel spins. There are 3 couplings, out to 8.8 Å, which take in those of longer bonds. The fit misses the energies by 0.22 meV per spin, where those energies span 3.8 meV per spin. So large a misfit could hide weak couplings that matter, so the results are rough.", "All of one atom's couplings add up to: Mn +3.74 meV. In such a sum each counts as positive where it favours this order. In the model, parallel spins lie 3.7 meV per spin above this order, with the structure held.", "In the model this order is stable against every small turn, so no spiral, canting or other order lies lower.", "The remaining notes are on the crystal's structure and ground state.", "Without a U, the gap in r²SCAN of a compound with moments on an open d shell can be several times too narrow."]}, "run_times": {"this_property": ["r²SCAN single point, 12 runs (42 atoms, spin-polarised): from 22 s (18 k-points) to 58 s (16 k-points) on 16 vCPUs, summing to 6.2 min.", "UppASD, classical Heisenberg Monte Carlo temperature scan with the model's ground state and spin waves (2 spins and 6 couplings per cell, supercells of some thousands of spins): 20 s on 16 vCPUs (AMD EPYC).", "Together these used 1.8 vCPU-hours."]}}